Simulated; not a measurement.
{"formula": "TaNb2O7F", "space_group": "Cmmm", "property": "relaxed structure and formation energy", "method": {"name": "r²SCAN", "program": "dft", "known_error": "On oxides and halides in our tests, it missed measured formation enthalpies by 0.07 eV per atom and volumes by 1% on average. Its competing phases and elements may have used any of our builds. Put on one zero, their energies agreed within 0.13 meV per atom in nine of ten, but about one magnetic run in fifty ended in another state."}, "notes": ["A learned potential took the relaxation's first steps, and DFT finished it. No distortion of lower symmetry was looked for, except any that an order of spins or orbitals brings, so the crystal may be unstable against one.", "The values with spin–orbit coupling rest on a further run, with no atom moved. All the others leave it out.", "The hull is built from a list of measured and predicted phases of these elements, in the same method. Most of those were relaxed by a learned potential and then loosely by DFT, which in a few left the potential's cell as it was.", "In our tests the cohesive energies of 22 transition metals missed by 0.4 eV per atom on average, and a compound carries its elements' errors in proportion.", "A label such as O1 counts that element's sites, in the structure's order.", "The formation energy is relative to bcc Ta, bcc Nb, O₂ molecules and F₂ molecules.", "Our list of phases has no other structure of this formula, so none was compared.", "The gap in r²SCAN is typically 20 to 30% too narrow, by our tests."], "values": {"formation_energy_eV_per_atom": -3.023, "energy_above_hull_meV_per_atom": 9, "cohesive_energy_eV_per_atom": 6.8, "band_gap_eV": 2.27, "gap_is_direct": false, "least_direct_gap_eV": 2.95, "density_g_per_cm3": 6.22, "volume_Å3_per_atom": 12.08, "magnetic_order": "none", "formation_energy_with_spin_orbit_eV_per_atom": -3.022, "band_gap_with_spin_orbit_eV": 2.26, "least_direct_gap_with_spin_orbit_eV": 2.94, "dimensions_of_bonding": 3, "is_polar": false, "nearest_neighbours_Å": {"Ta–O": 1.92, "Nb–O": 1.93, "Nb–F": 2.12}, "neighbours": {"Ta": "6 O (2 at 1.92 and 4 at 1.99 Å) [TaO₆ octahedron, angles 76 to 104°]", "Nb": "6 O (2 at 1.93, 2 at 2.07 and 2 at 2.08 Å) and 1 F at 2.12 Å [NbO₆F pentagonal bipyramid]", "O1": "2 Ta at 1.92 Å (180° apart)", "O2": "2 Nb at 1.93 Å (172° apart)", "O3": "1 Ta at 1.99 Å and 2 Nb at 2.07 and 2.08 Å", "F": "2 Nb at 2.12 Å (180° apart)"}, "shortest_distances_of_other_pairs_Å": {"Ta–Nb": 3.23, "Nb–Nb": 3.41, "Ta–Ta": 3.84}, "lowest_mixture_of_other_formulas": [{"formula": "Nb2O5", "space_group": "C2/c", "share_of_atoms": 0.636, "formation_energy_eV_per_atom": -2.889, "structure_is_from": "the Materials Project"}, {"formula": "TaO2F", "space_group": "P3_121", "share_of_atoms": 0.364, "formation_energy_eV_per_atom": -3.283, "structure_is_from": "our own calculations"}], "energy_above_that_mixture_meV_per_atom": 9}, "structure": {"cell": {"a": 6.454, "b": 10.718, "c": 3.841}, "sites": [["Ta", "2a", 0, 0, 0], ["Nb", "4i", 0, 0.3018, 0], ["O", "2d", 0, 0, 0.5], ["O", "4j", 0, 0.315, 0.5], ["O", "8p", 0.1911, 0.1461, 0], ["F", "2b", 0.5, 0, 0]], "relaxed_in": "r²SCAN", "before_relaxation": {"source": "a calculated one, made by putting other elements into a structure from the Materials Project or the Crystallography Open Database and relaxing it with the learned potential PET-OMat", "space_group": "Cmmm", "cell": {"a": 6.53, "b": 10.868, "c": 3.894}, "sites": [["Ta", "2a", 0, 0, 0], ["Nb", "4i", 0, 0.3014, 0], ["O", "2d", 0, 0, 0.5], ["O", "4j", 0, 0.3136, 0.5], ["O", "8p", 0.1903, 0.1457, 0], ["F", "2b", 0.5, 0, 0]]}}, "notes_on_the_results": {"notes": ["Through its 6 O, Ta shares edges with 2 Nb, and corners with 2 Ta (Ta–O–Ta 180°) and 4 Nb. Through its 6 O and 1 F, Nb shares edges with 1 Ta and 2 Nb, and corners with 2 Ta and 3 Nb.", "No moments survive from a start with parallel spins.", "The band gap is indirect, from the zone-boundary point k = (0, 1, 0.5) to a point near k = (0.31, 0.98, 0). The least direct gap lies at the zone-boundary point k = (0.5, 0.5, 0). Here k is in the reciprocal axes of the conventional cell."]}, "run_times": {"relaxation_and_ground_state": ["The learned potential PET-MAD, first guess at the structure, which DFT may not use (11 atoms): 11 s on 4 vCPUs (Intel Xeon).", "r²SCAN single point, 3 runs (11 atoms): from 5 s (54 k-points) to 11 s (288 k-points) on 4 vCPUs (AMD EPYC), summing to 25 s.", "r²SCAN relaxation (11 atoms, 72 k-points, 5 steps): 8 s on 4 vCPUs (AMD EPYC).", "r²SCAN single point with band energies, 3 runs (11 atoms, 72 k-points): from 8 s (bands at 17 k-points) to 11 s (bands at 87 k-points) on 4 vCPUs (AMD EPYC), summing to 28 s.", "r²SCAN+SOC single point with band energies (11 atoms, 54 k-points, bands at 12 k-points): 11 s on 4 vCPUs (AMD EPYC).", "Together these used 5.5 vCPU-minutes."]}}